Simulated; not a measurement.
{"formula": "Li5Fe3O2F10", "space_group": "P1", "property": "band gap", "method": {"name": "HSE06, without phonons or spin–orbit coupling", "program": "dft", "known_error": "In our tests on 44 magnetic insulators of 3d metals, HSE06 missed the measured gap, mostly an edge of absorption, by 0.7 eV on average, and was usually too wide."}, "notes": ["The least direct gap is taken within one spin.", "Excitations within a partly filled d shell can absorb light far below this gap.", "Coordinates of k are in the reciprocal axes of the conventional cell.", "The remaining notes are on the crystal's structure and ground state.", "r²SCAN+U can choose the wrong magnetic order, or give one to a crystal that really has none."], "caution": "The crystal's structure or ground state is in some doubt; see the notes after the results.", "values": {"band_gap_eV": 2.88, "gap_type": "between opposite spins", "valence_top_at": "Γ", "conduction_bottom_at": "zone-boundary point k = (0.5, 0, −0.5)", "least_direct_gap_eV": 3.13, "least_direct_gap_at": "zone-boundary point k = (0, 0, 0.5)", "sizes_of_the_largest_moments_within_atomic_spheres_μB": {"Fe": 4.06, "F": 0.12}}, "structure": {"cell": {"a": 5.057, "b": 5.432, "c": 8.821, "alpha": 106.44, "beta": 90.1, "gamma": 117.12}, "sites": [["Li", "1a", 0, 0, 0], ["Li", "1a", 0.0907, 0.1541, 0.3619], ["Li", "1a", 0.5815, 0.0594, 0.511], ["Li", "1a", 0.6763, 0.2046, 0.8505], ["Li", "1a", 0.7867, 0.5325, 0.2678], ["Fe", "1a", 0.3198, 0.5753, 0.7625], ["Fe", "1a", 0.3419, 0.6373, 0.1257], ["Fe", "1a", 0.8593, 0.6629, 0.6184], ["O", "1a", 0.7338, 0.8432, 0.7956], ["O", "1a", 0.9106, 0.4067, 0.7107], ["F", "1a", 0.2732, 0.8591, 0.3115], ["F", "1a", 0.2961, 0.8429, 0.9846], ["F", "1a", 0.3049, 0.8944, 0.6592], ["F", "1a", 0.3523, 0.3554, 0.2137], ["F", "1a", 0.3651, 0.3737, 0.9125], ["F", "1a", 0.3948, 0.3599, 0.5559], ["F", "1a", 0.773, 0.8429, 0.1573], ["F", "1a", 0.803, 0.8454, 0.4643], ["F", "1a", 0.8591, 0.3662, 0.4088], ["F", "1a", 0.9113, 0.3686, 0.0664]], "relaxed_in": "r²SCAN+U (U = 2.5 eV on Fe)", "starting_structure": "a calculated one from the Alexandria database"}, "ground_state": {"method": "r²SCAN+U", "program": "dft", "energy_above_hull_meV_per_atom": 76, "band_gap_eV": 1.77, "magnetic_order": "ferrimagnetic", "kind_of_order_is_decided_in_this_method": false}, "notes_on_the_results": {"notes": ["The valence top is in the majority spin, and the conduction bottom in the other.", "The remaining notes are on the crystal's structure and ground state.", "The magnetic order is undecided, since the lowest states are too close to rank with confidence."]}, "run_times": {"this_property": ["HSE06 single point (20 atoms, 32 k-points, spin-polarised): 53 s on 16 vCPUs (Intel Xeon)."]}}